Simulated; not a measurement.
{"formula": "BaLaAlO4", "space_group": "P2_12_12_1", "property": "effective masses", "method": {"name": "r²SCAN without spin–orbit coupling or phonons, as the bare bands' conductivity masses, averaged over each edge's carriers at 300 K", "program": "The DFT code and BoltzTraP2 26.3.1", "known_error": "We have no test on bands as narrow as its holes', whose masses depend strongly on the functional, and whose real carriers often hop as small polarons, while in our tests the electrons' masses of 12 semiconductors were 8% off HSE06's."}, "notes": ["A carrier's mass is the harmonic mean over directions.", "The distance to the next band is the least at one k-point, among the states within 0.1 eV of the edge.", "Coordinates of k are in the reciprocal axes of the conventional cell.", "The remaining notes are on the crystal's structure and ground state.", "The gap in r²SCAN is typically 20 to 30% too narrow, by our tests."], "values": {"electron_mass_mₑ": 2.8, "electron_masses_by_direction_mₑ": {"along c": 2.3, "along b": 2.5, "along a": 4.7}, "electron_density_of_states_mass_mₑ": 3.4, "effective_density_of_conduction_states_at_300_K_per_cm3": 1.5e+20, "conduction_bottom_at": "Γ", "distance_to_the_next_conduction_band_eV": 0.05, "hole_mass_mₑ": 4.2, "hole_masses_by_direction_mₑ": {"along b": 2.4, "along a": 6.2, "along c": 7.2}, "hole_density_of_states_mass_mₑ": 11, "effective_density_of_valence_states_at_300_K_per_cm3": 8.9e+20, "valence_top_at": "near k = (0.27, 0, 0.33)", "distance_to_the_next_valence_band_eV": 0.0}, "structure": {"cell": {"a": 5.831, "b": 7.279, "c": 9.86}, "sites": [["Ba", "4a", 0.0126, 0.0859, 0.419], ["La", "4a", 0.0157, 0.2472, 0.8028], ["Al", "4a", 0.0174, 0.5271, 0.4161], ["O", "4a", 0.0053, 0.4154, 0.5753], ["O", "4a", 0.1177, 0.7496, 0.4492], ["O", "4a", 0.2414, 0.4359, 0.3159], ["O", "4a", 0.2409, 0.9874, 0.1726]], "relaxed_in": "r²SCAN", "starting_structure": "a calculated one from the Materials Project"}, "ground_state": {"method": "r²SCAN", "program": "dft", "energy_above_hull_meV_per_atom": 0, "magnetic_order": "none"}, "run_times": {"this_property": ["r²SCAN single point with band energies, 5 runs (28 atoms, 24 k-points): from 22 s (bands at 30 k-points) to 2.0 min (bands at 182 k-points) on 16 vCPUs, summing to 6.1 min.", "r²SCAN single point with band energies, 2 runs (28 atoms, 24 k-points): 22 s (bands at 4 k-points) and 23 s (bands at 2 k-points) on 4 vCPUs (AMD EPYC).", "BoltzTraP2, band interpolation and Boltzmann transport (28 atoms, 19 bands, 406 irreducible k-points): 14 s on 4 vCPUs (AMD EPYC).", "Together these used 1.7 vCPU-hours."]}}